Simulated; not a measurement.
{"material": "amorphous Hf₈₆Ti₁₄ oxide", "family": "amorphous high-κ oxides", "design": {"base": "Hf", "second": "Ti", "second_percent": 14, "third": null, "third_percent": 0, "fourth": null, "fourth_percent": 0, "nitrogen": 0}, "nominal_atomic_percent": {"Hf": 28.67, "O": 66.67, "Ti": 4.67}, "method": "One cell of this glass, which learned potentials quenched from the melt and DFT then relaxed. One cell's values scatter about the glass's. Springs kept the hot anions from pairing. So fast a quench leaves more disorder than a real glass has, and the composition may really crystallise or unmix. VASP then calculated the cells in r²SCAN+rVV10 at one k-point, without spin. A cell counts as relaxed if no force is over 0.15 eV/Å. A learned potential proposes how the ions follow a strain or a field, and directions in which it slides are pinned. That can leave one cell's modulus a fifth too high. The moduli are Voigt's averages, an upper bound. Neighbours are counted within 1.32 times the cation's usual distance to its three nearest anions, and their means are over the cations. The mean bond length averages each kind of bond's median. The formation energy is from the elements' crystals and molecules, whose runs had their own cutoff and k-meshes, with no correction. The electrons' responses are plain r²SCAN's. The spectrum is of independent electrons on a finer mesh, with the empty bands raised by HSE06's shift. Tauc's line is fitted where α is 30,000 to 200,000 per cm, and no gap is given where it ends well below the cells' lowest transitions. The index is at 633 nm, from ε∞ in a finite field, with that spectrum's dispersion.", "check_against_measurements": {"summary": "Against measurements on dense films and bulk glasses of oxides and oxynitrides, this method's mean error, and its root-mean-square error in a change, were: density 1% low and 5% (45 cases); Young's modulus 18% low and 21% (29 cases); index 1% high and 3% (34 cases); dielectric constant κ 3% low and 37% (76 cases); Tauc gap 13% low and 23% (31 cases, and 1 with no value). Over amorphous materials of all sorts, they were 1% high and 2% for 50 bond lengths, and 1% high and 13% for 53 coordination numbers. No formation energy or thermal conductivity was compared.", "properties": {"density": {"bar": "met", "least_change_taken_as_resolved": "12%"}, "Young's modulus": {"bar": "missed, with an error in a change of 21% (23% among films), against a bar of 11% and 64% for predicting no change", "least_change_taken_as_resolved": "26%"}, "refractive index": {"bar": "missed, with an error in a change of 4.1% among films, against a bar of 3.5% and 19% for predicting no change", "least_change_taken_as_resolved": "7%"}, "dielectric constant κ": {"bar": "missed, with an error in a change of 37% (45% among films), against a bar of 15% and 90% for predicting no change", "least_change_taken_as_resolved": "57%"}, "Tauc gap": {"bar": "missed, with an error in a change of 23%, against a bar of 9% and 39% for predicting no change", "least_change_taken_as_resolved": "26%"}, "mean bond length": {"bar": "missed, with an error in a change of 2.7% among films, against a bar of 2% and 22% for predicting no change", "least_change_taken_as_resolved": "4%"}, "mean coordination number": {"bar": "missed, with an error in a change of 13% (15% among films), against a bar of 10% and 69% for predicting no change", "least_change_taken_as_resolved": "17%"}}}, "atoms_in_the_cell": {"Hf": 29, "O": 68, "Ti": 5}, "density_g_per_cm3": 8.801, "youngs_modulus_gpa": 157.197, "mean_coordination": 6.353, "mean_bond_length_angstrom": 2.078, "formation_energy_ev_per_atom": -3.683, "static_dielectric_constant": 21.264, "refractive_index": 2.149, "tauc_gap_ev": 4.192, "bulk_modulus_gpa": 153.195, "shear_modulus_gpa": 59.142, "electronic_dielectric_constant": 4.466, "hse06_gap_between_levels_at_gamma_ev": 4.524, "failures": [], "structure_from_the_learned_potential": {"cubic_cell_side_angstrom": 10.739, "positions_angstrom": {"Hf": [[6.202, 5.063, 0.963], [0.616, 2.278, 6.352], [7.805, 3.185, 3.631], [6.277, 10.739, 9.026], [5.052, 6.022, 7.186], [3.811, 0.385, 6.459], [10.551, 5.112, 2.129], [1.808, 5.069, 5.033], [6.486, 8.549, 5.543], [0.775, 8.299, 5.214], [8.569, 7.712, 3.096], [10.663, 7.29, 10.301], [3.092, 4.021, 1.092], [7.113, 8.047, 0.008], [8.733, 8.095, 7.637], [6.706, 3.074, 6.645], [3.513, 9.784, 10.384], [5.014, 1.461, 1.394], [0.734, 9.145, 2.122], [3.971, 9.812, 3.41], [2.206, 6.992, 7.853], [1.583, 1.912, 3.234], [5.269, 6.035, 3.925], [0.847, 4.019, 9.805], [9.242, 10.643, 5.198], [0.298, 0.845, 0.103], [7.862, 5.162, 9.034], [4.288, 3.003, 4.644], [1.065, 9.963, 8.185]], "O": [[7.928, 9.668, 6.536], [7.013, 1.268, 7.578], [1.761, 5.59, 1.305], [0.638, 3.099, 8.121], [7.676, 9.284, 9.146], [9.186, 0.792, 1.27], [9.164, 3.535, 2.112], [4.866, 7.193, 5.56], [7.636, 1.309, 9.948], [0.105, 9.383, 0.219], [6.214, 4.539, 7.992], [3.541, 4.891, 3.865], [1.569, 6.724, 3.688], [1.052, 6.011, 9.172], [6.986, 1.957, 1.865], [10.611, 8.239, 8.421], [5.39, 4.572, 5.556], [8.124, 4.095, 5.42], [5.82, 10.657, 2.58], [5.416, 9.037, 10.485], [6.411, 4.548, 2.974], [8.729, 7.083, 9.706], [1.326, 2.711, 0.853], [4.878, 0.804, 10.297], [10.175, 5.207, 0.111], [2.294, 3.006, 5.262], [9.909, 2.512, 10.154], [9.006, 5.917, 7.465], [4.533, 10.238, 8.098], [9.305, 7.55, 5.57], [0.01, 4.178, 5.66], [5.019, 3.407, 0.665], [10.176, 9.141, 3.693], [7.386, 6.706, 1.627], [8.012, 9.157, 1.554], [2.237, 8.62, 9.276], [2.167, 8.714, 6.666], [7.628, 4.035, 10.688], [0.301, 1.214, 4.567], [6.235, 2.334, 4.632], [1.044, 3.892, 3.215], [6.994, 7.091, 4.219], [3.355, 0.879, 4.373], [0.753, 6.492, 6.151], [0.958, 0.401, 2.026], [4.329, 5.768, 1.583], [4.981, 9.864, 5.246], [10.312, 7.311, 1.703], [3.036, 5.493, 6.631], [2.05, 9.27, 3.802], [7.734, 9.532, 4.034], [9.441, 1.455, 6.59], [2.806, 4.068, 9.942], [1.919, 0.749, 7.012], [2.422, 8.266, 1.215], [10.233, 0.357, 8.901], [9.443, 5.826, 3.7], [3.601, 2.527, 2.58], [8.409, 3.396, 8.078], [6.781, 7.355, 7.234], [4.337, 7.778, 3.117], [6.344, 6.236, 10.039], [3.557, 10.623, 1.558], [4.639, 2.176, 6.561], [10.637, 9.748, 6.345], [4.025, 6.893, 8.543], [1.992, 0.344, 9.814], [8.472, 1.204, 3.815]], "Ti": [[7.684, 0.059, 2.483], [2.849, 6.853, 2.254], [8.458, 2.368, 0.622], [9.496, 5.568, 5.715], [8.855, 1.666, 8.455]]}}, "structure_relaxed_by_dft": {"cubic_cell_side_angstrom": 10.706, "positions_angstrom": {"Hf": [[6.164, 5.062, 0.946], [0.619, 2.269, 6.314], [7.782, 3.19, 3.621], [6.26, 0.001, 8.992], [5.046, 6.006, 7.19], [3.788, 0.373, 6.436], [10.508, 5.096, 2.112], [1.798, 5.062, 4.997], [6.471, 8.523, 5.539], [0.788, 8.294, 5.192], [8.537, 7.684, 3.097], [10.668, 7.261, 10.266], [3.076, 4.011, 1.09], [7.119, 8.031, 0.01], [8.718, 8.087, 7.621], [6.669, 3.063, 6.632], [3.506, 9.74, 10.344], [4.994, 1.456, 1.382], [0.725, 9.109, 2.117], [3.977, 9.788, 3.393], [2.191, 6.968, 7.816], [1.581, 1.902, 3.213], [5.259, 6.017, 3.938], [0.839, 3.99, 9.77], [9.208, 10.608, 5.186], [0.286, 0.825, 0.109], [7.872, 5.157, 9.022], [4.278, 2.999, 4.618], [1.062, 9.932, 8.166]], "O": [[7.894, 9.649, 6.532], [6.991, 1.256, 7.547], [1.733, 5.589, 1.271], [0.609, 3.053, 8.1], [7.672, 9.261, 9.119], [9.154, 0.776, 1.27], [9.14, 3.509, 2.105], [4.85, 7.182, 5.558], [7.605, 1.311, 9.914], [0.102, 9.346, 0.205], [6.216, 4.527, 7.979], [3.526, 4.88, 3.826], [1.541, 6.709, 3.653], [1.051, 5.96, 9.126], [6.964, 1.948, 1.867], [10.61, 8.18, 8.381], [5.37, 4.566, 5.545], [8.093, 4.084, 5.419], [5.799, 10.622, 2.58], [5.422, 9.023, 10.471], [6.376, 4.53, 2.958], [8.727, 7.074, 9.678], [1.315, 2.704, 0.866], [4.871, 0.802, 10.258], [10.118, 5.18, 0.091], [2.289, 2.997, 5.231], [9.881, 2.496, 10.134], [8.992, 5.906, 7.441], [4.495, 10.198, 8.088], [9.263, 7.531, 5.535], [0.017, 4.165, 5.646], [4.997, 3.396, 0.67], [10.144, 9.123, 3.695], [7.349, 6.68, 1.636], [7.999, 9.125, 1.561], [2.216, 8.572, 9.254], [2.181, 8.708, 6.636], [7.591, 4.015, 10.669], [0.302, 1.19, 4.55], [6.22, 2.328, 4.617], [1.044, 3.893, 3.2], [6.978, 7.057, 4.223], [3.319, 0.861, 4.358], [0.741, 6.485, 6.118], [0.953, 0.387, 2.02], [4.3, 5.768, 1.542], [4.963, 9.83, 5.231], [10.267, 7.288, 1.699], [3.028, 5.479, 6.596], [2.05, 9.225, 3.777], [7.708, 9.499, 4.029], [9.4, 1.459, 6.56], [2.802, 4.033, 9.902], [1.9, 0.749, 6.994], [2.423, 8.258, 1.187], [10.187, 0.34, 8.879], [9.398, 5.79, 3.682], [3.583, 2.519, 2.576], [8.394, 3.39, 8.063], [6.771, 7.327, 7.227], [4.322, 7.751, 3.108], [6.346, 6.229, 9.995], [3.545, 10.602, 1.551], [4.623, 2.165, 6.535], [10.585, 9.707, 6.35], [4.003, 6.864, 8.546], [1.988, 0.338, 9.792], [8.448, 1.209, 3.806]], "Ti": [[7.669, 0.069, 2.479], [2.846, 6.841, 2.228], [8.418, 2.368, 0.611], [9.463, 5.56, 5.697], [8.843, 1.667, 8.417]]}}, "run_times": ["melt and quench on the learned potential PET-MAD-S 1.6 (with VASP's single points, to correct its pressure), 6 runs (99 to 102 atoms): 3,629 to 7,085 s each on 4 vCPUs (AMD EPYC, Intel Xeon).", "r²SCAN+rVV10 relaxation in VASP, 6 runs (99 to 102 atoms): 556 to 4,049 s each on 16 vCPUs (AMD EPYC, Intel Xeon).", "r²SCAN response to a field in VASP, 4 runs (99 to 102 atoms): 804 to 2,053 s each on 16 vCPUs (AMD EPYC, Intel Xeon).", "r²SCAN+rVV10 force constants in VASP, 4 runs (99 to 102 atoms): 617 to 2,184 s each on 16 vCPUs (AMD EPYC, Intel Xeon).", "r²SCAN+rVV10 elastic constants in VASP, 6 runs (99 to 102 atoms): 1,114 to 2,210 s each on 16 vCPUs (AMD EPYC, Intel Xeon).", "HSE06 levels in VASP, 4 runs (99 to 102 atoms): 200 to 335 s each on 16 vCPUs (AMD EPYC, Intel Xeon).", "r²SCAN optical spectrum in VASP, 4 runs (99 to 102 atoms): 556 to 838 s each on 16 vCPUs (AMD EPYC, Intel Xeon)."]}